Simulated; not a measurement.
{"formula": "KAcO2", "space_group": "R-3m", "property": "relaxed structure and formation energy", "method": {"name": "r²SCAN", "program": "dft", "known_error": "On oxides and halides in our tests, it missed measured formation enthalpies by 0.07 eV per atom and volumes by 1% on average."}, "notes": ["A learned potential took the relaxation's first steps, and DFT finished it. No distortion of lower symmetry was looked for, except any that an order of spins or orbitals brings, so the crystal may be unstable against one.", "The values with spin–orbit coupling rest on a further run, with no atom moved. All the others leave it out.", "The hull is built from a list of measured and predicted phases of these elements, in the same method. Most of those were relaxed by a learned potential and then loosely by DFT, which in a few left the potential's cell as it was.", "The formation energy is relative to bcc K, fcc Ac and O₂ molecules.", "Actinium has no stable isotope, so this crystal is radioactive.", "The gap in r²SCAN is typically 20 to 30% too narrow, by our tests.", "With spin–orbit coupling a gap in r²SCAN is usually too narrow, so it needn't be nearer the real one than the gap without."], "structure": {"cell": {"a": 3.855, "c": 18.797}, "sites": [["K", "3a", 0, 0, 0], ["Ac", "3b", 0, 0, 0.5], ["O", "6c", 0, 0, 0.2325]], "relaxed_in": "r²SCAN", "before_relaxation": {"source": "a calculated one from the Alexandria database", "space_group": "R-3m", "cell": {"a": 3.868, "c": 19.068}, "sites": [["K", "3a", 0, 0, 0], ["Ac", "3b", 0, 0, 0.5], ["O", "6c", 0, 0, 0.2317]]}}, "values": {"formation_energy_eV_per_atom": -2.775, "energy_above_hull_meV_per_atom": 0, "cohesive_energy_eV_per_atom": 5.29, "band_gap_eV": 3.72, "gap_is_direct": false, "least_direct_gap_eV": 4.1, "density_g_per_cm3": 6.14, "volume_Å3_per_atom": 20.16, "magnetic_order": "none", "formation_energy_with_spin_orbit_eV_per_atom": -2.774, "band_gap_with_spin_orbit_eV": 3.5, "least_direct_gap_with_spin_orbit_eV": 3.88, "dimensions_of_bonding": 3, "is_polar": false, "nearest_neighbours_Å": {"Ac–O": 2.55, "K–O": 2.92}, "neighbours": {"K": "6 O at 2.92 Å [KO₆ octahedron, angles 83 to 97°]", "Ac": "6 O at 2.55 Å [AcO₆ octahedron, angles 82 to 98°]", "O": "3 Ac at 2.55 Å and 3 K at 2.92 Å"}, "shortest_distances_of_other_pairs_Å": {"K–Ac": 3.84, "K–K": 3.85, "Ac–Ac": 3.85}, "lowest_mixture_of_other_formulas": [{"formula": "Ac2O3", "space_group": "P-3m1", "share_of_atoms": 0.625, "formation_energy_eV_per_atom": -3.6, "structure_is_from": "the Materials Project"}, {"formula": "K2O", "space_group": "Fm-3m", "share_of_atoms": 0.375, "formation_energy_eV_per_atom": -1.167, "structure_is_from": "the Materials Project"}], "energy_above_that_mixture_meV_per_atom": -88}, "notes_on_the_results": {"notes": ["Through its 6 O, Ac shares edges with 6 Ac. That count leaves out K.", "Another structure of this formula, one built by analogy with a form of KNdO₂, in space group P6_3/mmc, lies 14 meV per atom above the crystal.", "The relaxed crystal is itself among the listed phases, one built by analogy with a form of KLaO₂.", "No moments survive from a start with parallel spins.", "The band gap is indirect, from the zone-boundary point k = (0, 0.5, 1) to Γ. The least direct gap lies at the zone-boundary point k = (0, 0.5, 1). Here k is in the reciprocal axes of the conventional cell."]}, "run_times": {"relaxation_and_ground_state": ["The learned potential PET-MAD, first guess at the structure, which DFT may not use (4 atoms): 13 s on 4 vCPUs (AMD EPYC).", "r²SCAN single point, 3 runs (4 atoms): from 3 s (108 k-points) to 8 s (108 k-points, spin-polarised) on 4 vCPUs (AMD EPYC), summing to 15 s.", "r²SCAN relaxation (4 atoms, 108 k-points, 6 steps): 8 s on 4 vCPUs (AMD EPYC).", "r²SCAN single point with band energies, 2 runs (4 atoms, 108 k-points): 3 s (bands at 8 k-points) and 4 s (bands at 98 k-points) on 4 vCPUs (AMD EPYC).", "r²SCAN+SOC single point with band energies, 2 runs (4 atoms, 108 k-points): 11 s (bands at 8 k-points) and 20 s (with a search for the band edges over many further k-points) on 4 vCPUs (AMD EPYC).", "Together these used 4.9 vCPU-minutes."]}}